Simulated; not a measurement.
{"formula": "BiScSe3", "space_group": "P2_1/m", "property": "surface energy and band edges", "of": {"face": "(1 0 -1)", "termination": "Se, with Se at 0.18 Å and Sc at 0.36 Å beneath it as cut"}, "method": {"name": "r²SCAN+rVV10 on a slab, with HSE06 for the band edges that are marked so", "program": "dft", "known_error": "In our tests on ten faces, ionisation energies were on average 0.4 eV off in HSE06 and 0.8 in r²SCAN, and up to 1.1 and 1.7 too low (MgO), and seven faces' affinities 0.3 and 0.4 eV off on average, and up to 0.9 and 1.2; the surface energy is untested."}, "notes": ["The cut breaks 4.4 Sc–Se (2.69 Å) bonds per nm², for the two new faces together.", "The slab is bare and stoichiometric. A learned potential (PET-OMat) chose its cut and starting positions, from which r²SCAN+rVV10 relaxed it, with its middle held. A reconstruction may have been missed.", "The remaining notes are on the crystal's structure and ground state.", "Without spin–orbit coupling, the gap in r²SCAN+rVV10 of a compound of Pb, Bi or Po can be far wider than the real one, as it is in PbTe and Bi₂Te₃.", "With spin–orbit coupling a gap in r²SCAN+rVV10 is usually too narrow, so it needn't be nearer the real one than the gap without."], "structure": {"cell": {"a": 6.723, "b": 3.975, "c": 10.41, "beta": 100.09}, "sites": [["Bi", "2e", 0.1511, 0.25, 0.1483], ["Sc", "2e", 0.2656, 0.25, 0.5148], ["Se", "2e", 0.5364, 0.25, 0.3467], ["Se", "2e", 0.7367, 0.25, 1.0144], ["Se", "2e", 0.9466, 0.25, 0.6388]], "relaxed_in": "r²SCAN+rVV10", "starting_structure": "a calculated one from the Alexandria database", "slab": {"atoms": 40, "thickness_A": 24.3, "surface_cell": {"a": 3.97, "b": 11.36, "gamma": 90.0}}}, "values": {"surface_energy_J_per_m2": 0.38, "ionisation_energy_eV": 5.67, "electron_affinity_eV": 4.51, "ionisation_energy_hse06_eV": 5.81, "electron_affinity_hse06_eV": 4.27, "gap_at_face_eV": 1.16, "tensile_surface_stress_averaged_over_directions_N_per_m": 0.5, "outer_atoms_move_out_from_slab_middle_A": {"Se": 0.14}}, "ground_state": {"method": "r²SCAN+rVV10", "program": "dft", "energy_above_hull_meV_per_atom": 35, "magnetic_order": "none"}, "notes_on_the_results": {"notes": ["The values leave out spin–orbit coupling, which takes the crystal's gap from 1.16 to 0.63 eV, and can move both band edges."]}, "run_times": {"this_property": ["The learned potential PET-OMat, first guess at the structure, which DFT may not use (10 atoms): 8 s on 4 vCPUs (Intel Xeon).", "The learned potential PET-OMat, screening and relaxations of candidate slabs, 3 runs (at most 128 atoms): from 42 s (1 face) to 3.8 min (14 faces) on 16 vCPUs (AMD EPYC), summing to 5.7 min.", "r²SCAN+rVV10 relaxation in a fixed cell, 3 runs (cell with vacuum): from 20 s (20 atoms, 15 k-points, 9 steps) to 33 s (30 atoms, 10 k-points, 9 steps) on 16 vCPUs (AMD EPYC), summing to 75 s.", "r²SCAN+rVV10 single point, 5 runs: from 8 s (10 atoms, 54 k-points) to 34 s (30 atoms, 12 k-points, cell with vacuum) on 4 vCPUs, summing to 89 s.", "r²SCAN+rVV10 single point (30 atoms, 12 k-points, cell with vacuum): 29 s on 16 vCPUs (Intel Xeon).", "r²SCAN+rVV10 relaxation in a fixed cell, 5 runs (cell with vacuum): from 26 s (40 atoms, 10 k-points, 4 steps) to 59 s (50 atoms, 10 k-points, 7 steps) on 16 vCPUs (AMD EPYC), summing to 3.3 min.", "r²SCAN+rVV10 single point, 7 runs (cell with vacuum): from 12 s (30 atoms, 8 k-points) to 43 s (50 atoms, 16 k-points) on 16 vCPUs (AMD EPYC), summing to 3.1 min.", "r²SCAN+rVV10 single point, 3 runs: from 19 s (10 atoms, 128 k-points) to 35 s (30 atoms, 4 k-points, cell with vacuum) on 4 vCPUs (AMD EPYC), summing to 77 s.", "r²SCAN+rVV10 single point with band energies, 4 runs (cell with vacuum): from 23 s (30 atoms, 18 k-points, bands at 26 k-points) to 99 s (50 atoms, 16 k-points, bands at 21 k-points) on 16 vCPUs (AMD EPYC), summing to 4.6 min.", "r²SCAN+rVV10 single point with band energies, 2 runs (10 atoms, bands at 1 k-point): 11 s (30 k-points) and 14 s (70 k-points) on 4 vCPUs (AMD EPYC).", "HSE06 single point with band energies (10 atoms, 70 k-points, bands at 5 k-points): 31 s on 16 vCPUs (AMD EPYC).", "HSE06 single point, 4 runs (cell with vacuum): from 34 s (20 atoms, 8 k-points) to 2.0 min (30 atoms, 10 k-points) on 16 vCPUs (AMD EPYC), summing to 5.8 min.", "Together these used 6.8 vCPU-hours.", "These runs were for 4 cuts of its faces together."]}}